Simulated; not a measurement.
{"formula": "Co2B", "space_group": "I4/mcm", "property": "relaxed structure and ground state", "method": {"name": "vdW-DF2", "program": "VASP 6.6.1", "in_general": "The crystal is relaxed with density functional theory in VASP, a plane-wave PAW code, using vdW-DF2, a nonlocal van der Waals functional, with spin. DFT starts from a learned potential's guess (PET-MAD or PET-OMat) where that lies near the starting structure, and from the starting structure too where the guess goes far. A few collinear magnetic orders are tried wherever a moment survives, and the relaxation keeps the starting symmetry unless such an order lowers it. All this is at 0 K, for perfectly ordered crystals, without zero-point energy, spin–orbit coupling or a Hubbard U. VASP gives the energies, forces and stresses, and our own optimiser moves the atoms and the cell, with the stress corrected for the finite cutoff.", "caveats": ["This functional's exchange is a GGA's, which makes a magnetic insulator's gap far too narrow, or closes it. In our test rev-vdW-DF2 gave NiCl₂ 1.0 eV, where HSE06 gave 4.2."]}, "notes": ["This functional's exchange is a GGA's, which makes a magnetic insulator's gap far too narrow, or closes it. In our test rev-vdW-DF2 gave NiCl₂ 1.0 eV, where HSE06 gave 4.2."], "values": {"volume_Å3_per_atom": 9.22, "density_g_per_cm3": 7.73, "formation_energy_eV_per_atom": -0.069, "band_gap_eV": 0.0, "magnetic_order": "ferromagnetic", "net_spin_moment_μB_per_formula_unit": 2.13, "largest_atomic_spin_moment_μB": 1.11}, "structure": {"cell": {"a": 5.021, "c": 4.387}, "sites": [["Co", "8h", 0.1703, 0.6703, 0], ["B", "4a", 0, 0, 0.25]], "relaxed_in": "vdW-DF2", "starting_structure": "a measured one from the Crystallography Open Database", "before_relaxation": {"space_group": "I4/mcm", "cell": {"a": 5.016, "c": 4.22}, "sites": [["Co", "8h", 0.1663, 0.6663, 0], ["B", "4a", 0, 0, 0.25]]}}, "measured": ["Measured at an unlisted temperature: a = 5.016 Å and c = 4.220 Å (Anisotropy in single-crystal refractory compounds, Proceedings of an international symposium 1, 3, 1968; COD 1511063). The relaxed volume is 4.2% larger. In the measured cell, the relaxed fractional coordinates put every atom within 0.03 Å of its measured place."], "notes_on_the_results": {"notes": ["Relaxed Co₂B: space group I4/mcm, 6 atoms in the primitive cell, 9.22 Å³ per atom, 7.73 g/cm³", "Neighbours: Co has 4 B at 2.16 Å and 11 Co at 2.42 to 2.78 Å. B has 8 Co at 2.16 Å and 2 B at 2.19 Å.", "Formation energy: −0.069 eV per atom, from ferromagnetic hcp Co (space group P6_3/mmc) and α-rhombohedral B (space group R-3m).", "Magnetism: ferromagnetic, with a net moment of 2.13 μB per formula unit (μ₀M = 0.896 T). The moments within atomic spheres, whose radii are about 0.4 of each atom's shortest bond and so grow with it, are Co 1.11, B −0.05 μB.", "This is the lowest state found from ten collinear starts. On the structure relaxed from parallel spins, rougher runs with fewer k-points give the states these energies in meV per Co, by the share of Co–Co pairs that are opposed: parallel, 0; none at 2.42 Å, half at 2.47 Å, half at 2.63 Å and none at 2.78 Å, +41; none at 2.42 Å, half at 2.47 Å, none at 2.63 Å and half at 2.78 Å, +46; none at 2.42 Å, half at 2.47 Å, half at 2.63 Å and all at 2.78 Å (0.3 to 1.1 μB on Co), +51; all at 2.42 Å, none at 2.47 Å, half at 2.63 Å and half at 2.78 Å (0.8 μB on Co), +68. With each relaxed and with the full k-points, the best other state lies 32 meV per Co higher. The list leaves out further states, from +57 up.", "Band gap (vdW-DF2): none, so it is a metal. The density of states at the Fermi level, averaged over about 0.1 eV, is 0.93 per eV per atom. Its spin polarisation is 42%, in favour of the minority spin."]}, "run_times": {"this_calculation": ["VASP, vdW-DF2 single point, 12 runs: from 28 s (6 atoms, 8×8×8 k-mesh, light settings) to 19 min (12 atoms, 256 k-points, spin-polarised, light settings) on 16 vCPUs, summing to 41 min.", "VASP, vdW-DF2 single point (24 atoms, 128 k-points, spin-polarised, light settings): 3.6 min on 32 vCPUs (Intel Xeon).", "The learned potential PET-OMat, finite-difference Hessian to precondition DFT's relaxation, 4 runs: from 7 s (12 atoms) to 10 s (6 atoms) on 4 vCPUs (AMD EPYC), summing to 34 s.", "VASP, vdW-DF2 relaxation, 4 runs (spin-polarised): from 2.2 min (6 atoms, 7×7×7 k-mesh, 3 steps) to 15 min (12 atoms, 500 k-points, 3 steps) on 16 vCPUs, summing to 37 min.", "VASP, vdW-DF2 single point with band energies (6 atoms, 768 k-points, bands at 216 k-points, spin-polarised): 2.4 min on 16 vCPUs (AMD EPYC).", "Together these used 24 vCPU-hours."]}}